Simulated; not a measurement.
{"material": "amorphous HfO₂", "defect": "interstitial Co", "method": "These results are calculated by density functional theory, in the hybrid HSE06 unless a key names another functional. The film is modelled by 6 periodic cells, with no surface, which were chosen from 12 for a low energy and a wide gap. First the learned potential PET-MAD-S 1.6 quenched them from the melt at about 70 K/ps, with springs to keep hot anions from pairing. r²SCAN then aged each by keeping whichever of over 100 local disturbances lowered it, and r²SCAN+rVV10 relaxed it to zero stress. Plain r²SCAN then relaxed its atoms once more. Each site is a random hollow of a cell. The film only relaxes about the defect, and isn't melted or annealed with it, so an impurity that was there during growth may be bonded otherwise. The search can move the defect by a bond or more, and to another place at each charge. Our plane-wave PAW DFT code relaxed each charge at fixed volume and spin, first in r²SCAN (500 eV) from distorted starts and from the neighbouring charges' structures, and then in HSE06 (450 eV) from the best of those, and at some sites also from the bond that two holes make in the cell with nothing added, at Γ. Spin–orbit coupling and zero-point motion are left out. Charged cells have Kumagai and Oba's correction, and vertical levels that of Gake et al., both in our own code, with the film's dielectric constants from perturbation theory in r²SCAN, at Γ in one to three of its cells. A carrier that is trapped away from the defect gets a point charge of its own, even in a neutral cell. Where such a neutral has one pair and no spin, the defect's point charge is shifted by the dipole of the ions' moves. With a distant carrier the correction is rough, and can be off by more than the error stated below.", "known_error": "In our tests, mostly on vacancies, H and main-group guests in oxides and nitrides, a site's thermodynamic level in HSE06 moved by 0.05 eV in VASP at the same structures (root mean square), by 0.2 in a cell four times as large, and by 0.2 with 60% more starts, which moved a mean of six sites by 0.1. Most hardly moved, and a few by 1 eV or more. Those starts moved HSE06's vertical levels by 0.4 eV, and formation energies in both HSE06 and r²SCAN by 0.2, apart from two sites in Si₃N₄. Where we compared them, HSE06's gaps of such cells lay from about 1.5 eV under measured ones (SiO₂ and AlN) to about 1 over (Nb₂O₅), so whether a level near an edge is in a real film's gap isn't settled.", "check_against_measurements": "In HSE06, eleven vertical levels in amorphous oxides were 0.9 eV from measured absorption, photoemission and detrapping energies (root mean square), which misses our bar of 0.6, though an absorption also has the attraction that these leave out. The error in a change was 1.2 eV, against 2.1 for predicting none. HSE06's thermodynamic levels in two silicate glasses failed against redox potentials in melts: under 80% of pairs were in order, and changes were worse than predicting none. A melt compensates each charge and these cells don't, and the errors follow the defect's charge, by about 1 eV for each unit.", "definitions": "A level is the Fermi level at which two relaxed charges are equal in energy, whatever barrier lies between them. A vertical level keeps the atoms of its first charge, and has no attraction between electron and hole. Each method's edges are its own highest filled and lowest empty levels of the same cell with nothing added. They can be tail states, and they and the film's own traps can lie on the miscoordinated atoms that a fast quench leaves. U is the level at which a charge gains an electron less that at which it loses one. It is given only at sites where every carrier is on or beside the defect, and the spin on the Co changes in both steps with no bond between anions made or broken, so its mean needn't be the difference of the mean levels. A carrier counts as spread if under about half of it lies in a sphere of 15 atoms' volume. So small a cell can't hold a shallow, hydrogen-like state. A state with no unpaired electron is spin-restricted. Each method has its own state of each charge, which is the lowest that it found before any correction, except that one with a spread carrier has to be 0.7 eV lower to count, and one with a carrier trapped elsewhere 0.5 eV. Charges that weren't tried can be lower, as the film itself can trap further carriers. A bond is any contact within 0.45 Å of the covalent radii's sum that no third atom bridges at over 80°. But two cations, or two anions, that have two N or O neighbours in common count as bonded only if they share a filled orbital near the gap. Formation energies have the Fermi level at the method's own valence edge, and exchange atoms with fcc Co. They leave out what the glass itself gained, where undoing the defect shows a gain. If the Co held all the change, its formal valence would be the charge. An atom's spin or share is that in its Voronoi cell. Where a state lists contacts between the film's cations, two that have an N or O neighbour in common appear only if they share a filled orbital near the gap. A real bond can be missing from that list.", "charges_tried": ["+4", "+3", "+2", "+1", "0"], "site": "6 of 6", "place_angstrom": [1.01, 9.56, 0.53], "the_host_cells_atoms_by_number_of_bonds_in_r2scan": {"Hf": {"5": 1, "6": 12, "7": 19, "8": 4}, "O": {"2": 3, "3": 42, "4": 25, "5": 2}}, "structure_before_relaxing_made_from_the_r2scan_host": {"lattice_angstrom": [[11.318, 0.218, -0.187], [0.216, 10.967, -0.018], [-0.187, -0.018, 10.689]], "positions_angstrom": {"Hf1": [10.1, 7.27, 6.88], "Hf2": [10.08, 7.34, -0.16], "Hf3": [4.22, 4.71, 1.27], "Hf4": [3.18, 8.56, 7.41], "Hf5": [4.3, 5.72, 5.97], "Hf6": [0.74, 1.91, 9.26], "Hf7": [3.31, 7.65, 10.53], "Hf8": [9.92, 6.94, 3.65], "Hf9": [4.31, 1.42, 3.61], "Hf10": [8.03, 4.73, 6.18], "Hf11": [7.99, 10.23, 10.1], "Hf12": [1.18, 5.61, 9.34], "Hf13": [7.8, 1.91, 4.42], "Hf14": [5.63, 3.45, 8.88], "Hf15": [8.94, 9.8, 5.06], "Hf16": [10.22, 3.78, 3.94], "Hf17": [-0.33, 9.79, 8.67], "Hf18": [8.78, 4.35, 9.51], "Hf19": [6.71, 10.39, 2.45], "Hf20": [6.57, 7.14, 8.35], "Hf21": [2.04, 3.28, 3.38], "Hf22": [1.45, 6.5, 2.17], "Hf23": [1.15, 5.49, 5.66], "Hf24": [7.9, 4.55, 2.11], "Hf25": [3.75, 8.6, 3.21], "Hf26": [6.62, 7.55, 4.53], "Hf27": [10.22, 2.08, 1.03], "Hf28": [1.9, 0.21, 1.03], "Hf29": [3.78, 1.9, 6.77], "Hf30": [4.54, -0.04, 9.56], "Hf31": [0.54, 1.5, 5.99], "Hf32": [6.94, 7.34, 1.05], "Hf33": [6.18, 10.42, 6.59], "Hf34": [1.08, 9.06, 5.13], "Hf35": [10.05, 9.96, 1.89], "Hf36": [8.76, 1.84, 7.6], "O37": [9.69, 5.17, 2.56], "O38": [3.11, 9.21, 5.15], "O39": [9.78, 5.43, 5.28], "O40": [1.72, 8.12, 3.36], "O41": [7.88, 0.41, 6.14], "O42": [3.01, 9.28, 1.21], "O43": [3.91, 9.16, 9.28], "O44": [-0.02, 0.03, 1.91], "O45": [1.46, 3.71, 9.03], "O46": [4.67, 6.93, 7.61], "O47": [5.22, 1.12, 5.49], "O48": [6.82, 5.11, 8.75], "O49": [8.09, 9.11, 1.48], "O50": [5.84, 8.35, 2.53], "O51": [0.67, 3.43, 5.29], "O52": [7.43, 2.56, 8.99], "O53": [6.85, 9.63, 4.55], "O54": [2.89, 4.73, 4.82], "O55": [10.83, 1.2, 7.48], "O56": [6.56, 8.44, 6.69], "O57": [8.64, 3.49, 0.59], "O58": [6.64, 10.46, 8.54], "O59": [4.18, 3.32, 2.84], "O60": [8.41, 6.46, 7.53], "O61": [6.31, 1.42, 3.07], "O62": [10.65, 7.96, 8.67], "O63": [4.65, 7.15, 4.48], "O64": [10.56, 7.67, 1.81], "O65": [8.84, 0.55, 0.82], "O66": [4.28, 10.51, 7.26], "O67": [7.81, 4.04, 4.18], "O68": [8.43, 6.07, 0.42], "O69": [6.09, 5.48, 1.71], "O70": [6.28, 10.68, 0.41], "O71": [13.85, 1.58, 2.38], "O72": [8.97, 2.56, 2.78], "O73": [8.68, 7.77, 5.19], "O74": [9.27, 3.87, 7.57], "O75": [4.69, 10.48, 3.01], "O76": [0.48, 5.53, 3.71], "O77": [0.31, 5.68, 7.47], "O78": [3.1, 5.57, 10.33], "O79": [8.67, 10.98, 3.39], "O80": [-0.68, 5.29, -0.74], "O81": [1.95, 1.55, 7.47], "O82": [4.43, 3.86, 7.11], "O83": [10.03, 2.55, 9.59], "O84": [2.17, 4.61, 1.87], "O85": [4.95, 3.51, 10.67], "O86": [4.87, 1.65, 8.45], "O87": [10.4, 9.15, 3.78], "O88": [9.76, 2.22, 5.3], "O89": [2.78, 1.97, 4.98], "O90": [3.51, 6.84, 1.9], "O91": [2.57, 6.8, 6.28], "O92": [0.65, 10.94, 4.84], "O93": [10.21, 9.42, -0.15], "O94": [1.0, 6.91, 0.3], "O95": [5.38, 7.29, 10.3], "O96": [8.98, 0.03, 8.69], "O97": [7.32, 2.83, 6.29], "O98": [11.37, 7.46, 5.24], "O99": [12.01, 2.19, 11.05], "O100": [2.2, 7.41, 8.86], "O101": [10.13, 9.39, 6.61], "O102": [0.15, 2.76, 2.81], "O103": [7.8, 8.15, 9.74], "O104": [3.03, 0.9, 10.38], "O105": [7.86, 6.76, 3.06], "O106": [1.33, 9.34, 7.2], "O107": [0.72, -0.22, 9.83], "O108": [6.39, 5.84, 5.77], "Co109": [1.01, 9.56, 0.53]}}, "gap_in_hse06_ev": 5.61, "gap_in_r2scan_ev": 4.49, "levels": [{"charges": "+4/+3", "above_valence_edge_in_hse06_ev": 1.1, "below_conduction_edge_in_hse06_ev": 4.51, "above_valence_edge_in_r2scan_ev": 0.04, "notes_on_hse06": ["Here a carrier lies mainly on the film's atoms beyond the defect's first neighbours at charge +4, in a trap that the film has anyway or that the defect made."]}, {"charges": "+3/+2", "above_valence_edge_in_hse06_ev": 1.05, "below_conduction_edge_in_hse06_ev": 4.56, "above_valence_edge_in_r2scan_ev": 0.67}, {"charges": "+2/+1", "above_valence_edge_in_hse06_ev": 3.18, "below_conduction_edge_in_hse06_ev": 2.43, "above_valence_edge_in_r2scan_ev": 2.17}, {"charges": "+1/0", "above_valence_edge_in_hse06_ev": 4.7, "below_conduction_edge_in_hse06_ev": 0.91, "above_valence_edge_in_r2scan_ev": 3.6}, {"charges": "+4/+2", "above_valence_edge_in_hse06_ev": 1.08, "below_conduction_edge_in_hse06_ev": 4.54, "above_valence_edge_in_r2scan_ev": 0.36, "notes_on_hse06": ["Here a carrier lies mainly on the film's atoms beyond the defect's first neighbours at charge +4, in a trap that the film has anyway or that the defect made."]}], "vertical_levels": [{"from_charge": "+3", "to_charge": "+2", "above_valence_edge_in_hse06_ev": 2.26, "below_conduction_edge_in_hse06_ev": 3.35}, {"from_charge": "+2", "to_charge": "+3", "above_valence_edge_in_hse06_ev": -0.09, "below_conduction_edge_in_hse06_ev": 5.7, "notes_on_hse06": ["Here it lies within the valence band."]}, {"from_charge": "+2", "to_charge": "+1", "above_valence_edge_in_hse06_ev": 4.41, "below_conduction_edge_in_hse06_ev": 1.2}, {"from_charge": "+1", "to_charge": "+2", "above_valence_edge_in_hse06_ev": 1.95, "below_conduction_edge_in_hse06_ev": 3.66}, {"from_charge": "0", "to_charge": "+1", "above_valence_edge_in_hse06_ev": 3.22, "below_conduction_edge_in_hse06_ev": 2.39}], "u_by_charge_in_hse06_ev": {"+2": 2.13, "+1": 1.52}, "states_in_hse06": [{"charge": "+4", "unpaired_electrons": 3, "carriers": "some trapped elsewhere in the film", "lowest_of_the_charges_tried_at_fermi_levels": "below 1.08 eV", "formation_energy_in_r2scan_ev": -3.21, "correction_included_in_hse06_ev": 1.96, "bonds_of_the_added_Co": "O at 1.97, O at 1.98, O at 2.02, O at 2.18, O at 2.28 Å", "new_bonds_between_anions": ["O83–O99 at 1.47 Å"], "atoms_with_most_spin": [{"atom": "Co109", "spin": 2.68}], "trapped_pairs": [{"what": "two holes, in a new bond", "mainly_on": [{"atom": "O83", "from_the_added_atom_angstrom": 4.6, "bonds": "O at 1.47, Hf at 2.15, Hf at 2.15 Å"}, {"atom": "O99", "from_the_added_atom_angstrom": 4.6, "bonds": "O at 1.47, Hf at 2.16, Hf at 2.17, Hf at 2.46 Å"}]}], "other_minima": [{"uncorrected_energy_over_this_in_hse06_ev": 0.92, "unpaired_electrons": 3, "carriers": "on or beside the defect"}, {"uncorrected_energy_over_this_in_hse06_ev": 0.92, "unpaired_electrons": 1, "carriers": "on or beside the defect"}, {"uncorrected_energy_over_this_in_hse06_ev": 1.26, "unpaired_electrons": 5, "carriers": "on or beside the defect"}], "unpaired_electrons_tried_in_either_method": [1, 3, 5], "starts": {"HSE06": 4, "r²SCAN": 22}, "largest_force_ev_per_angstrom": 0.02, "relaxed_positions_of_atoms_that_moved_over_0.15_angstrom": {"Hf5": [4.36, 5.8, 6.12], "Hf6": [1.22, 1.78, 9.1], "Hf7": [3.56, 7.54, 10.55], "Hf17": [-0.41, 9.99, 8.42], "Hf23": [1.19, 5.41, 5.79], "Hf27": [10.1, 2.04, 1.23], "Hf29": [3.76, 2.44, 6.51], "Hf30": [4.5, 0.01, 9.39], "Hf31": [0.61, 1.43, 5.88], "Hf36": [8.74, 1.85, 7.45], "O42": [2.74, 9.22, 1.04], "O45": [1.6, 3.67, 8.94], "O46": [4.69, 7.08, 7.68], "O47": [5.08, 1.28, 5.45], "O52": [7.58, 2.57, 9.01], "O54": [2.99, 4.37, 5.37], "O57": [8.82, 3.55, 0.54], "O58": [6.61, 10.61, 8.51], "O60": [8.54, 6.39, 7.64], "O62": [10.73, 8.14, 8.67], "O66": [4.31, 10.31, 7.29], "O71": [13.82, 1.75, 2.12], "O75": [4.54, 10.46, 2.87], "O76": [0.76, 5.38, 3.76], "O81": [2.11, 1.58, 7.28], "O82": [4.68, 4.11, 7.29], "O83": [10.68, 2.32, 9.93], "O85": [4.95, 3.36, 10.71], "O86": [4.72, 1.73, 8.22], "O89": [2.62, 1.85, 4.81], "O95": [5.54, 7.31, 10.25], "O99": [11.79, 2.41, 10.89], "O100": [2.16, 7.47, 9.01], "O102": [0.09, 2.65, 2.92], "O103": [7.91, 8.21, 9.64], "O104": [2.83, 0.96, 10.17], "O107": [0.7, -0.36, 9.85], "O108": [6.47, 5.96, 5.95], "Co109": [1.27, 8.69, -0.47]}}, {"charge": "+3", "unpaired_electrons": 4, "carriers": "on or beside the defect", "formation_energy_in_r2scan_ev": -3.17, "correction_included_in_hse06_ev": 1.35, "bonds_of_the_added_Co": "O at 1.76, O at 1.92, O at 1.95, O at 2.06, O at 2.06 Å", "atoms_with_most_spin": [{"atom": "Co109", "spin": 3.07}, {"atom": "O107", "spin": 0.36, "from_the_added_atom_angstrom": 1.8, "bonds": "Co at 1.76, Hf at 2.04, Hf at 2.54, Hf at 2.66 Å"}, {"atom": "O44", "spin": 0.18, "from_the_added_atom_angstrom": 1.9, "bonds": "Co at 1.92, Hf at 2.01, Hf at 2.14 Å"}, {"atom": "O42", "spin": 0.11, "from_the_added_atom_angstrom": 2.1, "bonds": "Co at 2.06, Hf at 2.16, Hf at 2.16, Hf at 2.38 Å"}], "other_minima": [{"uncorrected_energy_over_this_in_hse06_ev": 0.18, "unpaired_electrons": 2}, {"uncorrected_energy_over_this_in_hse06_ev": 0.53, "unpaired_electrons": 0}, {"uncorrected_energy_over_this_in_hse06_ev": 1.77, "unpaired_electrons": 2, "carriers": "some trapped elsewhere in the film"}, {"uncorrected_energy_over_this_in_hse06_ev": 3.61, "unpaired_electrons": 4, "carriers": "some trapped elsewhere in the film"}], "unpaired_electrons_tried_in_either_method": [0, 2, 4], "starts": {"HSE06": 5, "r²SCAN": 20}, "largest_force_ev_per_angstrom": 0.028, "relaxed_positions_of_atoms_that_moved_over_0.15_angstrom": {"Hf7": [3.46, 7.54, 10.48], "Hf17": [-0.36, 9.81, 8.42], "Hf27": [10.11, 2.27, 1.0], "Hf28": [2.15, 0.27, 1.2], "O42": [2.93, 9.15, 1.07], "O44": [0.43, -0.8, 1.89], "O45": [1.41, 3.7, 9.24], "O65": [9.09, 0.57, 0.82], "O71": [13.85, 1.76, 2.4], "O75": [4.53, 10.55, 2.81], "O83": [10.14, 2.73, 9.65], "O94": [1.04, 7.11, 0.31], "O99": [11.83, 1.69, 11.08], "O104": [2.92, 0.9, 10.26], "O107": [0.86, -0.71, 9.82], "Co109": [1.0, 9.05, 0.36]}}, {"charge": "+2", "unpaired_electrons": 3, "carriers": "on or beside the defect", "lowest_of_the_charges_tried_at_fermi_levels": "above 1.08 eV and below 3.18 eV", "formation_energy_in_r2scan_ev": -2.5, "correction_included_in_hse06_ev": 0.71, "bonds_of_the_added_Co": "O at 1.98, O at 1.99, O at 2.00, O at 2.07, O at 2.19 Å", "atoms_with_most_spin": [{"atom": "Co109", "spin": 2.68}], "other_minima": [{"uncorrected_energy_over_this_in_hse06_ev": 0.69, "unpaired_electrons": 1}], "unpaired_electrons_tried_in_either_method": [1, 3], "starts": {"HSE06": 2, "r²SCAN": 15}, "largest_force_ev_per_angstrom": 0.021, "relaxed_positions_of_atoms_that_moved_over_0.15_angstrom": {"Hf17": [-0.33, 9.83, 8.49], "Hf27": [10.11, 2.26, 1.0], "Hf28": [2.08, 0.26, 1.14], "O44": [0.38, -0.7, 1.92], "O45": [1.4, 3.67, 9.19], "O65": [9.06, 0.58, 0.83], "O75": [4.6, 10.52, 2.89], "O94": [1.09, 7.03, 0.31], "O99": [11.87, 1.86, 11.1], "O107": [0.79, -0.48, 9.81], "Co109": [0.93, 9.01, 0.38]}}, {"charge": "+1", "unpaired_electrons": 2, "carriers": "on or beside the defect", "lowest_of_the_charges_tried_at_fermi_levels": "above 3.18 eV and below 4.70 eV", "formation_energy_in_r2scan_ev": -0.33, "correction_included_in_hse06_ev": 0.28, "bonds_of_the_added_Co": "O at 2.04, O at 2.06, O at 2.15, O at 2.29, Hf at 2.59 Å", "atoms_with_most_spin": [{"atom": "Co109", "spin": 1.93}], "other_minima": [{"uncorrected_energy_over_this_in_hse06_ev": 0.08, "unpaired_electrons": 2}], "unpaired_electrons_tried_in_either_method": [0, 2, 4], "starts": {"HSE06": 2, "r²SCAN": 15}, "largest_force_ev_per_angstrom": 0.022, "relaxed_positions_of_atoms_that_moved_over_0.15_angstrom": {"Hf7": [3.49, 7.6, 10.54], "Hf17": [-0.36, 9.88, 8.5], "O42": [2.91, 9.24, 1.1], "O100": [2.16, 7.52, 8.98], "Co109": [1.21, 8.73, -0.33]}}, {"charge": "0", "unpaired_electrons": 1, "carriers": "on or beside the defect", "lowest_of_the_charges_tried_at_fermi_levels": "above 4.70 eV", "formation_energy_in_r2scan_ev": 3.28, "bonds_of_the_added_Co": "O at 2.06, O at 2.07, O at 2.14, O at 2.21 Å", "atoms_with_most_spin": [{"atom": "Co109", "spin": 1.52}, {"atom": "Hf35", "spin": -0.2, "from_the_added_atom_angstrom": 2.9, "bonds": "O at 1.95, O at 2.09, O at 2.09, O at 2.17, O at 2.26, O at 2.37, O at 2.50 Å"}], "other_minima": [{"uncorrected_energy_over_this_in_hse06_ev": 0.2, "unpaired_electrons": 3, "carriers": "some trapped elsewhere in the film"}, {"uncorrected_energy_over_this_in_hse06_ev": 0.28, "unpaired_electrons": 1}], "unpaired_electrons_tried_in_either_method": [1, 3], "starts": {"HSE06": 3, "r²SCAN": 14}, "largest_force_ev_per_angstrom": 0.051, "relaxed_positions_of_atoms_that_moved_over_0.15_angstrom": {"Hf35": [10.22, 9.94, 1.8], "O44": [-0.1, 0.29, 2.09], "Co109": [1.11, 8.95, 0.23]}}]}